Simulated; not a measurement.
{"formula": "La2ScAl2", "space_group": "P4/mbm", "property": "magnetic ground state among collinear orders", "method": {"name": "r²SCAN", "program": "dft", "known_error": "On metals with no moment on V to Ni or in an f shell in our tests, it told rightly whether a magnet has a net moment or is an antiferromagnet in 4 of 7, gave moments to 7 of 18 that have no magnetic order, and made weak magnets' moments several times too large. Its competing phases and elements may have used any of our builds. Put on one zero, their energies agreed within 0.13 meV per atom in nine of ten, but about one magnetic run in fifty ended in another state."}, "structure": {"cell": {"a": 7.792, "c": 4.726}, "sites": [["La", "4g", 0.1747, 0.6747, 0], ["Sc", "2b", 0, 0, 0.5], ["Al", "4h", 0.3783, 0.8783, 0.5]], "relaxed_in": "r²SCAN", "starting_structure": "a calculated one from the Alexandria database"}, "values": {"magnetic_order": "none", "kind_of_order_is_decided_in_this_method": true, "net_moment_μB_per_formula_unit": 0.0}, "ground_state": {"method": "r²SCAN", "program": "dft", "energy_above_hull_meV_per_atom": 100}, "notes_on_the_results": {"notes": ["No lower state came from starting with parallel spins."]}}